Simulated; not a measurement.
{"fragment": "Ru(CH3C(CH)CHC(CH2)CH3)", "formula": "RuC7H10", "face": "Ru(10-15)", "about": "Part of a network of reactions for the thermal atomic layer deposition of Ru on itself. The slab was cut from the crystal at rev-vdW-DF2's lattice (a = 2.711, c = 4.276 Å), and is 7.2 Å thick, with its lowest 50% of atoms held. It has narrow (0001) terraces, between steps of both close-packed sorts. In rev-vdW-DF2's tests of this slab with Cl, CO and an adatom, a finer k-mesh than the energies' moved an energy of adsorption by up to 0.01 eV (0.6%), a wider cell (where the site was the same) by 0.01 eV (0.6%), and more held layers by 0.13 eV (7.0%), where the percentages are of those energies' mean size.", "method": "Plane-wave PAW DFT. rev-vdW-DF2 made the structures and vibrations, from starts that learned potentials proposed, and r²SCAN+rVV10, optB88-vdW and RPBE are single points on those structures. optB88-vdW is close kin to rev-vdW-DF2, so their agreement shows little, and RPBE has no dispersion, so it binds large fragments too weakly. A star marks what is adsorbed. Each fragment is alone in its cell on a clean face, where a film that grows is crowded and rough. Energies are electronic, with no zero-point energy unless they say so. The slab is Ru80, with its lowest 40 atoms held, in a cell of 1.35 nm² by 25 Å, with a dipole correction. Its k-mesh is 2×2 shifted for structures and 3×3 for energies, which are extrapolated from a Gaussian smearing of 0.2 eV. Each energy had a search for lower electronic states. rev-vdW-DF2's also tested for a magnet, and the other methods have spin only where it found one. Free molecules and solids were relaxed in rev-vdW-DF2 too, in cells and meshes of their own, and each method has one cutoff for them and the slab. Atoms count as bonded within 1.22 times the sum of their covalent radii plus 0.1 Å, and hollows of different stacking aren't told apart. Wavenumbers are with the slab held still, so by the reduced mass the stretch of a bond to one of its atoms is too low, by up to about half where that atom is much the lighter.", "search": "The learned potential PET-MAD relaxed 112 starts, which were made by docking it at random sites. It then tried 96 changes to the lowest. Another learned potential relaxed 144 more starts. DFT relaxed 5 of the proposed structures.", "known_errors": ["Against 9 binding energies of H, O and small molecules on Ru, Rh and Ir, derived from measurements, the mean absolute error was 0.33 eV (29% of the mean size) in rev-vdW-DF2, 0.49 (43%) in r²SCAN+rVV10, 0.33 (29%) in optB88-vdW and 0.29 (25%) in RPBE. In rev-vdW-DF2, all of them were too strong. RPBE's error is mostly that of NH₃ and two alkanes, which it binds too weakly or not at all. In rev-vdW-DF2, 7 differences between them of over 0.2 eV (0.61 on average) were 25% off, and 100% had the right sign. So rev-vdW-DF2 missed our pass mark (0.2 eV and 25%, with differences under 50% off and 85% right in sign). Trends between faces are barely tested. No measured case had a halogen, a precursor or a large ligand, or was on Mo or a compound.", "In all 26 whole reactions that were checked against tabulated enthalpies (of metal halides, carbonyls and RuO₄), all four methods put the way from the gaseous precursor to the film too far uphill, by a mean 1.6 to 1.9 eV a molecule (47% to 57% of the mean size). Their spread doesn't show this error, and how it's shared among the steps is unknown.", "A random 75 early fragments were searched again, about three times as hard and from another seed. In rev-vdW-DF2 that found a state over 0.1 eV lower (3% of a mean formation energy) in 6 of them, by at most 0.8 eV. The larger ones among them had had about 50 to 65 starts on PET-MAD, where later ones have 112."], "first_starts_that_became_something_else_on_PET-MAD": {"Ru(CH3C(C)CHC(CH2)CH3)* + H*": 3, "RuH(CH3C(CH)CHC(CH)CH3)*": 2, "Ru(CH3C(CH)CC(CH2)CH3)* + H*": 2, "RuH(CH3C(C)CHC(CH2)CH3)*": 1, "others": 2}, "formation_energy_eV": {"reaction": "Ru(solid) + 7 CH4(g) → Ru(CH3C(CH)CHC(CH2)CH3)* + 9 H2(g)", "rev-vdW-DF2": 4.02, "r²SCAN+rVV10": 4.4, "optB88-vdW": 4.09, "RPBE": 6.51, "range": "2.49 eV, 52% of their mean size (0.38 eV without RPBE)", "signs": "agree"}, "in_rev-vdW-DF2": {"bonded": "Ru to 5 Ru; C to 2 Ru (×2); C to 1 Ru (×3)", "bonds_to_the_slab_Å": {"Ru1–Ru(s)": [2.45, 2.49, 2.61, 2.63, 2.66], "C2–Ru(s)": [2.19, 2.41], "C4–Ru(s)": [2.23], "C9–Ru(s)": [2.45, 2.47], "C11–Ru(s)": [2.16], "C12–Ru(s)": [2.2]}, "own_bonds_Å": {"Ru1–C2": 2.05, "C2–C4": 1.45, "C4–C5": 1.51, "C4–C9": 1.46, "C9–C11": 1.46, "C11–C12": 1.45, "C11–C15": 1.51}, "bader_charge_e": -0.52, "bader_charges_e": {"Ru1": 0.16, "C2": -0.4, "C4": -0.07, "C5": 0.03, "C9": -0.13, "C11": -0.08, "C12": -0.21, "C15": 0.04}, "work_function_eV": {"clean": 4.87, "with_it": 4.33}, "d_band_centre_of_the_bonded_atoms_when_clean_eV": -1.43, "largest_move_of_a_slab_atom_Å": 0.11, "wavenumbers_cm-1": "70 95 102 144 155 161 188 204 215 255 299 314 322 355 376 417 500 531 556 624 685 715 750 831 841 904 961 987 991 999 1011 1080 1179 1248 1284 1303 1349 1359 1376 1387 1415 1427 1433 1454 2653 2820 2921 2941 2993 3004 3017 3024 3030 3043", "poses_and_their_eV_above_it_on_the_structures_mesh": [["Ru to 5 Ru; C to 2 Ru (×2); C to 1 Ru (×3)", 0.0], ["Ru to 5 Ru; C to 1 Ru (×2); C to 2 Ru", 0.5], ["Ru to 5 Ru; C to 1 Ru (×4)", 0.5], ["Ru to 5 Ru; C to 1 Ru (×4)", 0.6], ["Ru to 5 Ru; C to 1 Ru (×5)", 0.62]], "structure_Å": "Ru1 0.00 0.00 0.52; C2 1.65 0.34 1.69; H3 2.21 -0.57 2.07; C4 2.27 1.57 2.12; C5 3.60 1.49 2.84; H6 4.40 2.01 2.29; H7 3.53 1.94 3.85; H8 3.91 0.44 2.95; C9 1.56 2.83 1.91; H10 0.47 2.73 1.85; C11 2.04 4.19 2.06; C12 1.09 5.24 1.74; H13 0.01 5.04 1.82; H14 1.36 6.26 2.10; C15 3.37 4.59 2.65; H16 3.55 5.66 2.47; H17 4.22 4.04 2.21; H18 3.38 4.42 3.74; Ru(s) -0.18 1.37 -1.50; Ru(s) 0.11 -1.47 -1.49; Ru(s) -2.31 -0.29 -0.67; Ru(s) 2.09 1.53 -0.09; Ru(s) 2.28 -1.15 -0.09; Ru(s) 1.81 4.26 -0.08"}, "run_times": ["a search for a fragment's poses with the learned potential PET-MAD (98 atoms): 1,046 s on 16 vCPUs (AMD EPYC).", "relaxations with a learned potential, and not DFT (98 atoms): 54 s on one shared H100.", "rev-vdW-DF2 relaxation of a slab, 6 runs (80 to 98 atoms): 45 to 598 s each on 16 vCPUs (AMD EPYC).", "rev-vdW-DF2 single point on a slab, with a search for lower electronic states, 3 runs (80 to 98 atoms): 31 to 534 s each on 16 vCPUs (AMD EPYC).", "r²SCAN+rVV10 single point on a slab, with a search for lower electronic states, 2 runs (80 to 98 atoms): 170 to 366 s each on 16 vCPUs (AMD EPYC).", "optB88-vdW single point on a slab, with a search for lower electronic states, 2 runs (80 to 98 atoms): 45 to 161 s each on 16 vCPUs (AMD EPYC, Intel Xeon).", "RPBE single point on a slab, with a search for lower electronic states, 2 runs (80 to 98 atoms): 39 to 148 s each on 16 vCPUs (AMD EPYC, Intel Xeon).", "rev-vdW-DF2 force constants of an adsorbate by finite differences in the DFT code, 3 runs (98 atoms): 872 to 2,823 s each on 16 vCPUs (AMD EPYC, Intel Xeon)."]}